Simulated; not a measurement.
{"formula": "Rb3V5O14", "space_group": "P31m", "property": "spin–orbit splittings at the band edges", "method": {"name": "r²SCAN with spin–orbit coupling", "program": "dft", "known_error": "In our tests on 11 semiconductors with no atom heavier than tellurium, r²SCAN's split-off energies were typically 5% under the measured ones (in Carrier and Wei, arXiv:cond-mat/0403409), while its gaps are usually too narrow, and its spin splittings have had only one test against measurement (Sakano et al., arXiv:1205.3005)."}, "notes": ["The bands, and so the gap, were made self-consistent with spin–orbit coupling, with no atom moved.", "The remaining notes are on the crystal's structure and ground state.", "In our tests on thirteen oxides of pentavalent V, the gap in r²SCAN was from 13% narrower than the measured one to 30% wider, and more often wider."], "values": {"r²SCAN_gap_without_the_coupling_eV": 2.42, "r²SCAN_gap_with_the_coupling_eV": 2.41, "valence_top_at": "L", "conduction_bottom_at": "Γ", "valence_spin_splitting_meV": 0, "valence_spin_splitting_coefficient_α_eV_Å": "under 0.05", "conduction_spin_splitting_meV": 0, "conduction_spin_splitting_coefficient_α_eV_Å": "under 0.05"}, "structure": {"cell": {"a": 8.657, "c": 5.373}, "sites": [["Rb", "3c", 0.3855, 0, 0], ["V", "2b", "1/3", "2/3", 0.4774], ["V", "3c", 0.7701, 0, 0.4939], ["O", "2b", "1/3", "2/3", 0.7801], ["O", "3c", 0.1676, 0, 0.4336], ["O", "3c", 0.7461, 0, 0.789], ["O", "6d", 0.1688, 0.7081, 0.3667]], "relaxed_in": "r²SCAN", "starting_structure": "a measured one from the Crystallography Open Database"}, "ground_state": {"method": "r²SCAN", "program": "dft", "energy_above_hull_meV_per_atom": 0, "magnetic_order": "none"}, "notes_on_the_results": {"notes": ["Without the coupling, neither edge is a threefold level that lies clear of the other bands, so no split-off energy is given.", "Spins at the valence edge: the band's two branches lie within 1 meV of each other. Near L they have no splitting that is linear in k, or one with a coefficient under 0.05 eV Å. The fit gives about 0.015, which is too small to be resolved here.", "Spins at the conduction edge: the band's two branches lie within 1 meV of each other. Near Γ they have no splitting that is linear in k, or one with a coefficient under 0.05 eV Å."]}, "run_times": {"this_property": ["r²SCAN+SOC single point with band energies (22 atoms, 45 k-points, with a search for the band edges over many further k-points): 2.2 min on 16 vCPUs (Intel Xeon)."]}}